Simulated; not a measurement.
{"formula": "Ga2S3", "space_group": "Cmc2_1", "property": "effective masses", "method": {"name": "r²SCAN+rVV10 without spin–orbit coupling or phonons, as the bare bands' conductivity masses, averaged over each edge's carriers at 300 K", "program": "The DFT code and BoltzTraP2 26.3.1", "known_error": "In our tests against HSE06 with spin–orbit coupling, r²SCAN's mean masses were 8% off for the electrons of 12 semiconductors and 13% off for the holes of nine, which were mostly too light."}, "notes": ["The layers lie in the ac plane.", "A carrier's mass is the harmonic mean over directions.", "The distance to the next band is the least at one k-point, among the states within 0.1 eV of the edge.", "Coordinates of k are in the reciprocal axes of the conventional cell.", "The remaining notes are on the crystal's structure and ground state.", "The gap in r²SCAN+rVV10 is typically 20 to 30% too narrow, by our tests."], "caution": "Some of these results are doubtful; see the notes after them.", "values": {"electron_mass_mₑ": 0.56, "electron_masses_by_direction_mₑ": {"along c": 0.47, "along a": 0.61, "along b": 0.64}, "electron_mass_within_layers_mₑ": 0.53, "electron_density_of_states_mass_mₑ": 1.1, "effective_density_of_conduction_states_at_300_K_per_cm3": 2.8e+19, "conduction_bottom_at": "near k = (0.31, 1, 0)", "distance_to_the_next_conduction_band_eV": 0.59, "hole_mass_mₑ": 1.0, "hole_masses_by_direction_mₑ": {"along b": 0.59, "along a": 1.1, "along c": 3.0}, "hole_mass_within_layers_mₑ": 1.6, "hole_density_of_states_mass_mₑ": 3.6, "effective_density_of_valence_states_at_300_K_per_cm3": 1.7e+20, "valence_top_at": "near k = (0.14, 0.42, 0.03)", "distance_to_the_next_valence_band_eV": 0.03}, "structure": {"cell": {"a": 3.632, "b": 18.583, "c": 5.93}, "sites": [["Ga", "4a", 0, 0.1191, 0], ["Ga", "4a", 0, 0.3314, 0.0551], ["S", "4a", 0, 0.1081, 0.3742], ["S", "4a", 0, 0.2259, 0.8], ["S", "4a", 0, 0.4327, 0.3348]], "relaxed_in": "r²SCAN+rVV10", "starting_structure": "a calculated one from the Alexandria database"}, "ground_state": {"method": "r²SCAN+rVV10", "program": "dft", "energy_above_hull_meV_per_atom": 65, "magnetic_order": "none"}, "notes_on_the_results": {"notes": ["HSE06 puts the conduction bottom at Γ, so the electrons' masses may differ from these.", "The remaining notes are on the crystal's structure and ground state.", "The crystal lies 65 meV per atom above another structure of this formula, a measured one (COD 8101056) in space group Cc."]}, "run_times": {"this_property": ["r²SCAN+rVV10 single point with band energies, 2 runs (10 atoms, 60 k-points): 9 s (bands at 2 k-points) and 15 s (bands at 62 k-points) on 4 vCPUs (AMD EPYC).", "r²SCAN+rVV10 single point with band energies, 5 runs (10 atoms, 60 k-points): from 11 s (bands at 243 k-points) to 16 s (bands at 320 k-points) on 16 vCPUs (AMD EPYC), summing to 67 s.", "BoltzTraP2, band interpolation and Boltzmann transport (10 atoms, 6 bands, 790 irreducible k-points): 38 s on 4 vCPUs (AMD EPYC).", "Together these used 22 vCPU-minutes."]}}